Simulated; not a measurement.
{"formula": "HfNi2Si2", "space_group": "I4/mmm", "property": "optical response and colour of a metal", "method": {"name": "r²SCAN", "program": "dft", "known_error": "In our tests on 21 metals, its reflectance near 633 nm missed the measured one by 4 percentage points in the median, but by 19 to 28 in copper, TiN and AuAl₂, and in an earlier test by 38 in VN."}, "notes": ["The spectrum is that of independent particles, without local fields or spin–orbit coupling. The free electrons' damping isn't calculated, but taken as 0.1 eV. The transitions between bands are smeared by 0.1 eV, and their lifetimes, which would smooth peaks and dips, are left out.", "A reflectance is a flat surface's at normal incidence, and the colour is that of its mirror reflection in daylight. They and ε are means over polarisations. The film is free-standing and has that mean ε, and the sunlight is AM1.5G. The sphere is far smaller than the wavelength, and a value for a range is a mean over photon energy. The dip is the lowest clear local minimum from 390 to 750 nm, and its place is only rough.", "The lowest plasmon is taken as the first energy at which ε₁ rises through zero with an ε₂ under 2, or under 5 if that zero is sharp. The strongest peak of energy loss can lie far higher. Over 8 eV ε₁ often grazes zero, so the plasmon can be many eV wide, and another zero could have counted. Its energy hasn't been tested against measurement."], "structure": {"cell": {"a": 3.727, "c": 9.607}, "sites": [["Hf", "2a", 0, 0, 0], ["Ni", "4d", 0, 0.5, 0.25], ["Si", "4e", 0, 0, 0.3802]], "relaxed_in": "r²SCAN", "starting_structure": "a calculated one from the Materials Project"}, "values": {"unscreened_plasma_energy_of_free_electrons_eV": 5.49, "least_unscreened_plasma_energy_over_polarisations_eV": 4.78, "polarisation_of_plasmon_and_onset": "along c", "lowest_plasmon_eV": 18.83, "interband_onset_eV": null, "reflectance_percent": {"450 nm": 40, "550 nm": 44, "633 nm": 42, "650 nm": 42}, "permittivity_at_633_nm": {"ε1": 4.7, "ε2": 13}, "dip_in_reflectance": {"wavelength_nm": 480, "reflectance_percent": 39}, "interband_ε2": {"0.5 eV": 43, "0.75 eV": 24, "1 eV": 16, "1.25 eV": 14, "1.5 eV": 11, "2 eV": 13, "3 eV": 14, "5 eV": 8.8}, "colour_CIELAB": {"L*": 72, "a*": -1, "b*": 4, "C*": 4}, "sunlight_absorbed_by_an_opaque_piece_percent": 45, "daylight_through_a_10_nm_film_percent": 32, "width_of_hyperbolic_range_eV": 0.0, "absorption_of_a_small_sphere_in_water_um2_per_um3": {"400 to 700 nm": 16, "700 to 1350 nm": 8.5}, "mean_interband_ε2_from_800_to_2500_nm": 19}, "ground_state": {"method": "r²SCAN", "program": "dft", "energy_above_hull_meV_per_atom": 0, "magnetic_order": "none"}, "notes_on_the_results": {"notes": ["The free electrons' plasma energy is 5.49 eV (4.8 across c and 6.7 along c). The plasmon is given for light polarised along c, where the crystal conducts best. That polarisation's ε₁ first rises through zero at 1.93 eV, but with an ε₂ of 7.7 that is too damped to count as a plasmon. The lowest zero that is sharp, or has little loss, is the plasmon at 18.83 eV.", "Up to 8 eV, the mean ε₂ of the transitions between bands has local peaks of 14 at 3.1 eV and 11 at 6.0 eV. For light polarised along c, the ε₂ of the transitions between bands is already over 1 at 0.3 eV, the lowest energy that is looked at, so no onset is given. A clear window, in which it stays under 1 just above the plasmon, is looked for only where the plasmon lies under 5 eV.", "At 633 nm, depending on the polarisation, it reflects 45% across c and 37% along c, a contrast of 7 points by the unrounded values.", "Between 0.5 and 5 eV, a small sphere of it in water absorbs with its most prominent peak at 1.73 eV, where its cross-section for each volume is 17 μm² per μm³ and ε is −4.1 + 6.5i for the polarisation that absorbs most. By 5 eV that cross-section has risen further, to 40. The sphere's plasmon needs ε₁ near −3.5 and a small ε₂.", "From 1.50 eV to 1.92 eV, ε₁ is negative for one polarisation and positive for another, and that is the widest of several such stretches. But to count as hyperbolic it has to be larger in size than ε₂ in both, and no such range is 0.05 eV wide. Within that stretch it comes nearest at 1.78 eV, where ε is 5.3 + 13i across c and −2.8 + 6.6i along c."]}, "run_times": {"this_property": ["r²SCAN single point with independent-particle optics (5 atoms, 864 k-points, 37 empty bands): 3.5 min on 4 vCPUs (AMD EPYC)."]}}